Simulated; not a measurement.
{"formula": "Ta2Fe3Ir", "space_group": "P6_3/mmc", "property": "magnetic ground state among collinear orders", "method": {"name": "r²SCAN", "program": "dft", "known_error": "On metals of V to Ni other than oxides and halides in our tests, it told rightly whether a magnet has a net moment or is an antiferromagnet in 82 of 96, made strong magnets' net moments 14% too large on average, and gave moments to 13 of 22 that have no magnetic order. Its competing phases and elements may have used any of our builds. Put on one zero, their energies agreed within 0.13 meV per atom in nine of ten, but about one magnetic run in fifty ended in another state."}, "notes": ["The moments are spins alone, and a site's is that within a sphere whose radius is about 0.4 of its atom's shortest bond.", "The values with spin–orbit coupling rest on a further run, with no atom moved and the spins started along c. All the others leave it out.", "r²SCAN puts the magnetic metals Cr, Fe and Co too low in energy beside many of their compounds, so one that has been made can seem unstable, most of all where that element is among its competing phases.", "Plain r²SCAN's moments in the antiferromagnetic metals that we tested were about right where the measured ones are large, but 1 to 2 μB too high where those are about 2 μB or less. Plain r²SCAN also gives moments, small or large, to many metals that have no magnetic order."], "caution": "Some of these results are doubtful; see the notes after them.", "values": {"magnetic_order": "antiferromagnetic", "kind_of_order_is_decided_in_this_method": true, "net_moment_μB_per_formula_unit": 0.0, "site_moments_μB": {"Fe": [2.63, -2.63]}, "with_spin_orbit": {"sizes_of_spin_moments_μB": {"Fe": 2.61}}, "without_it_on_the_same_k_points": {"sizes_of_spin_moments_μB": {"Fe": 2.62}}, "list_of_orders": [{"order": "the ground state's order (spins opposed in none of the Fe–Fe pairs at 2.37 Å, none at 2.51 Å and all at 4.36 Å)", "energy_meV_per_magnetic_atom": -55}, {"order": "spins opposed in none of the Fe–Fe pairs at 2.37 Å, 2/3 at 2.51 Å and 1/3 at 4.36 Å", "energy_meV_per_magnetic_atom": -53}, {"order": "spins opposed in none of the Fe–Fe pairs at 2.37 Å, 2/3 at 2.51 Å and 2/3 at 4.36 Å", "energy_meV_per_magnetic_atom": -47}, {"order": "spins opposed in none of the Fe–Fe pairs at 2.37 Å, none at 2.51 Å and half at 4.36 Å", "energy_meV_per_magnetic_atom": -29}, {"order": "parallel spins", "energy_meV_per_magnetic_atom": 0}]}, "structure": {"cell": {"a": 4.898, "c": 8.146}, "sites": [["Ta", "4f", "1/3", "2/3", 0.0579], ["Fe", "6h", 0.8265, 0.653, 0.25], ["Ir", "2a", 0, 0, 0]], "relaxed_in": "r²SCAN", "starting_structure": "a calculated one from the Alexandria database"}, "ground_state": {"method": "r²SCAN", "program": "dft", "energy_above_hull_meV_per_atom": 51}, "notes_on_the_results": {"notes": ["By their coarse meshes of k-points, the list's energies can be several meV off.", "Spins are parallel out to 4.24 Å, and opposed in all of the Fe–Fe pairs at 4.33 Å and in none at 4.90 Å. The spins form alternating (001) layers, 4.1 Å apart.", "This is the lowest state found from 14 collinear starts. The list's distances and energies, per Fe, are from rougher runs with fewer k-points, on the structure relaxed from parallel spins. With the two compared states relaxed and with the full k-points, this state lies 62 meV per Fe below parallel spins. The list leaves out further states, from +39 up."]}}